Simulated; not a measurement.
{"formula": "Tl2PuBr6", "space_group": "P2_1/c", "property": "relaxed structure and formation energy", "method": {"name": "r²SCAN+U (U = 1 eV on Pu)", "program": "dft", "known_error": "On 18 oxides and halides of Np and Pu in our tests, each left out of the fit of its elements' energies, it missed measured formation enthalpies by 0.04 eV per atom on average, but, partly against estimated enthalpies, it put some halides 0.05 to 0.27 too low."}, "notes": ["A learned potential took the relaxation's first steps, and DFT finished it. No distortion of lower symmetry was looked for, except any that an order of spins or orbitals brings, so the crystal may be unstable against one.", "The values with spin–orbit coupling rest on a further run, with no atom moved and the spins started along c. All the others leave it out.", "The hull is built from a list of measured and predicted phases of these elements, in the same method. Most of those were relaxed by a learned potential and then loosely by DFT, which in a few left the potential's cell as it was.", "The energies of the metals with a U, and of O₂, F₂ and Cl₂, each have a shift that is fitted to measured formation enthalpies.", "The density takes Pu's mass number as 244.", "A label such as Br1 counts that element's sites, in the structure's order.", "The formation energy is relative to hcp Tl, Pu's fitted energy and solid Br₂.", "Our list of phases has no other structure of this formula, so none was compared.", "The moments on plutonium are the spins alone, without the orbital moment, which opposes the spin and is usually as large or larger. The real moments on plutonium, and their order, may be quite different, or they may vanish. With five 5f electrons plutonium's real moment is about 1 μB at most, and with six it is zero, so a larger spin here doesn't mean a larger real moment.", "Plutonium has no stable isotope, so this crystal is radioactive.", "The formation energy isn't corrected for spin–orbit coupling.", "In our tests on NpO₂ and PuO₂, the gap in r²SCAN+U was 0.9 to 1.4 eV too narrow (against the measured gaps in McCleskey et al., J. Appl. Phys. 113, 013515, 2013).", "r²SCAN+U can choose the wrong magnetic order, or give one to a crystal that really has none."], "caution": "Some of these results are doubtful; see the notes after them.", "structure": {"cell": {"a": 7.383, "b": 8.435, "c": 12.626, "beta": 123.66}, "sites": [["Tl", "4e", 0.2768, 0.0901, 0.7475], ["Pu", "2a", 0, 0, 0], ["Br", "4e", 0.16, 0.0293, 0.2553], ["Br", "4e", 0.2165, 0.7149, 0.0432], ["Br", "4e", 0.355, 0.1752, 0.0463]], "relaxed_in": "r²SCAN+U (U = 1 eV on Pu)", "before_relaxation": {"source": "a calculated one from the Alexandria database", "space_group": "P2_1/c", "cell": {"a": 7.645, "b": 8.364, "c": 12.887, "beta": 123.94}, "sites": [["Tl", "4e", 0.2818, 0.0899, 0.7569], ["Pu", "2a", 0, 0, 0], ["Br", "4e", 0.146, 0.0258, 0.2497], ["Br", "4e", 0.2238, 0.7188, 0.0503], ["Br", "4e", 0.3445, 0.176, 0.0455]]}}, "values": {"formation_energy_eV_per_atom": -1.366, "energy_above_hull_meV_per_atom": 7, "band_gap_eV": 1.11, "gap_is_direct": false, "least_direct_gap_eV": 1.12, "density_g_per_cm3": 5.75, "volume_Å3_per_atom": 36.36, "magnetic_order": "ferromagnetic", "kind_of_order_is_decided_in_this_method": true, "net_moment_μB_per_formula_unit": 4.0, "band_gap_with_spin_orbit_eV": 1.14, "dimensions_of_bonding": 3, "is_polar": false, "nearest_neighbours_Å": {"Pu–Br": 2.76, "Tl–Br": 3.34}, "neighbours": {"Tl": "8 Br at 3.34 to 3.61 Å [1 more Br at 4.30 Å]", "Pu": "6 Br (2 at 2.76 and 4 at 2.77 Å) [PuBr₆ octahedron]", "Br1": "1 Pu at 2.76 Å and 2 Tl at 3.34 and 3.36 Å", "Br2": "1 Pu at 2.77 Å and 3 Tl (1 at 3.49, 1 at 3.57 and 1 at 3.61 Å)", "Br3": "1 Pu at 2.77 Å and 3 Tl (1 at 3.37, 1 at 3.51 and 1 at 3.56 Å)"}, "lowest_mixture_of_other_formulas": [{"formula": "Tl2PuBr5", "space_group": "Pnma", "share_of_atoms": 0.667, "formation_energy_eV_per_atom": -1.531, "structure_is_from": "Alexandria"}, {"formula": "TlBr3", "space_group": "C2/m", "share_of_atoms": 0.222, "formation_energy_eV_per_atom": -0.594, "structure_is_by_analogy": true}, {"formula": "PuBr3", "space_group": "C2/m", "share_of_atoms": 0.111, "formation_energy_eV_per_atom": -1.983, "structure_is_from": "the Materials Project"}], "energy_above_that_mixture_meV_per_atom": 7}, "notes_on_the_results": {"notes": ["Through its 8 Br, Tl shares a face with 1 Pu, edges with 4 Tl and 2 Pu, and corners with 6 Tl and 1 Pu. Through its 6 Br, Pu shares faces with 2 Tl, edges with 4 Tl, and corners with 2 Tl.", "The spins lie 7.4 Å or more apart and hardly couple, so they would be paramagnetic at all but the lowest temperatures.", "Occupations of the f shells' natural orbitals, out of 1 for each spin, with U = 1 eV on Pu: Pu, majority 0.99 × 4, 0.23 × 2, 0.11 and minority 0.11 × 2, 0.09, 0.03 × 3, 0.00. These 5f orbitals are found without spin–orbit coupling, which would mix them, so the real states are combinations of them.", "The electrons with a U may settle in several states, and this is the lowest that a search found in this cell.", "The band gap is indirect, from a point near k = (0, 0.33, 0) to Γ. At their nearest, the two edges' k-points lie 0.25 Å⁻¹ apart. Both edges of the gap belong to the majority spin. The least direct gap within one spin lies at a point near k = (0, 0.33, 0). Here k is in the reciprocal axes of the conventional cell."]}, "run_times": {"relaxation_and_ground_state": ["The learned potential PET-OMat, first guess at the structure, which DFT may not use (18 atoms): 14 s on 4 vCPUs (Intel Xeon).", "r²SCAN+U single point, 7 runs (18 atoms, spin-polarised): from 62 s (12 k-points, light settings) to 3.4 min (18 k-points) on 4 vCPUs (Intel Xeon), summing to 12 min.", "r²SCAN+U single point, 5 runs (spin-polarised, light settings): from 34 s (18 atoms, 18 k-points) to 2.0 min (36 atoms, 8 k-points) on 16 vCPUs (Intel Xeon), summing to 5.3 min.", "r²SCAN+U search for the lowest filling of the orbitals, 2 runs (18 atoms, 4 k-points, spin-polarised, light settings): 75 s to 3.7 min each on 4 vCPUs (Intel Xeon).", "r²SCAN+U relaxation, 4 runs (spin-polarised): from 2.7 min (18 atoms, 60 k-points, 2 steps) to 8.3 min (18 atoms, 18 k-points, 15 steps) on 16 vCPUs, summing to 22 min.", "r²SCAN+U single point with band energies, 3 runs (18 atoms, spin-polarised): from 37 s (12 k-points, bands at 17 k-points) to 2.5 min (72 k-points, bands at 69 k-points) on 16 vCPUs (Intel Xeon), summing to 4.9 min.", "r²SCAN+U+SOC single point with band energies (18 atoms, 12 k-points, bands at 17 k-points): 5.6 min on 16 vCPUs (Intel Xeon).", "Together these used 11 vCPU-hours."]}}